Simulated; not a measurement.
{"formula": "V2RuGa", "space_group": "F-43m", "property": "relaxed structure and formation energy", "method": {"name": "r²SCAN", "program": "dft", "known_error": "On magnetic metals in our tests, it missed measured formation enthalpies by 0.08 eV per atom and volumes by 2% on average. Its competing phases and elements may have used any of our builds. Put on one zero, their energies agreed within 0.13 meV per atom in nine of ten, but about one magnetic run in fifty ended in another state."}, "notes": ["A learned potential took the relaxation's first steps, and DFT finished it. No distortion of lower symmetry was looked for, except any that an order of spins or orbitals brings, so the crystal may be unstable against one.", "The hull is built from a list of measured and predicted phases of these elements, in the same method. Most of those were relaxed by a learned potential and then loosely by DFT, which in a few left the potential's cell as it was.", "In our tests the cohesive energies of 22 transition metals missed by 0.4 eV per atom on average, and a compound carries its elements' errors in proportion.", "The states at the Fermi level are averaged over about 0.1 eV.", "A label such as V1 counts that element's sites, in the structure's order.", "The formation energy is relative to bcc V, hcp Ru and α-Ga.", "Our list of phases has no other structure of this formula, so none was compared.", "r²SCAN can give a metal moments that are too large, or that the real one lacks, and can choose the wrong order.", "r²SCAN's large moments on V made several metals' volumes over 5% too large in our tests."], "structure": {"cell": {"a": 6.029}, "sites": [["V", "4a", 0, 0, 0], ["V", "4c", 0.25, 0.25, 0.25], ["Ru", "4b", 0.5, 0.5, 0.5], ["Ga", "4d", 0.75, 0.75, 0.75]], "relaxed_in": "r²SCAN", "before_relaxation": {"source": "a calculated one from the Open Quantum Materials Database", "space_group": "F-43m", "cell": {"a": 6.012}, "sites": [["V", "4a", 0, 0, 0], ["V", "4c", 0.25, 0.25, 0.25], ["Ru", "4b", 0.5, 0.5, 0.5], ["Ga", "4d", 0.75, 0.75, 0.75]]}}, "values": {"formation_energy_eV_per_atom": -0.414, "energy_above_hull_meV_per_atom": 13, "cohesive_energy_eV_per_atom": 5.03, "band_gap_eV": 0.0, "states_at_fermi_level_per_eV_per_atom": 0.34, "unenhanced_sommerfeld_coefficient_mJ_per_K2_per_mol_of_atoms": 0.8, "density_g_per_cm3": 8.26, "volume_Å3_per_atom": 13.7, "magnetic_order": "ferromagnetic", "kind_of_order_is_decided_in_this_method": true, "net_moment_μB_per_formula_unit": 2.75, "dimensions_of_bonding": 3, "is_polar": false, "nearest_neighbours_Å": {"V–Ga": 2.61, "V–Ru": 2.61, "V–V": 2.61}, "neighbours": {"V1": "4 V at 2.61 Å, 4 Ga at 2.61 Å and 6 Ru at 3.01 Å", "V2": "4 V at 2.61 Å, 4 Ru at 2.61 Å and 6 Ga at 3.01 Å", "Ru": "10 V (4 at 2.61 and 6 at 3.01 Å) and 4 Ga at 2.61 Å", "Ga": "10 V (4 at 2.61 and 6 at 3.01 Å) and 4 Ru at 2.61 Å"}, "lowest_mixture_of_other_formulas": [{"formula": "V5RuGa2", "space_group": "P-4m2", "share_of_atoms": 0.667, "formation_energy_eV_per_atom": -0.364, "structure_is_by_analogy": true}, {"formula": "Ru2VGa", "space_group": "Fm-3m", "share_of_atoms": 0.333, "formation_energy_eV_per_atom": -0.554, "structure_is_from": "the Materials Project"}], "energy_above_that_mixture_meV_per_atom": 13}, "run_times": {"relaxation_and_ground_state": ["The learned potential PET-OMat, first guess at the structure, which DFT may not use (4 atoms): 8 s on 4 vCPUs (Intel Xeon).", "r²SCAN single point, 10 runs: from 4 s (4 atoms, 9×9×9 k-mesh, light settings) to 31 s (16 atoms, 256 k-points, spin-polarised, light settings) on 4 vCPUs, summing to 1.8 min.", "r²SCAN single point, 6 runs (spin-polarised): from 7 s (16 atoms, 256 k-points, light settings) to 62 s (16 atoms, 1,024 k-points) on 16 vCPUs, summing to 2.3 min.", "r²SCAN relaxation (4 atoms, 9×9×9 k-mesh, spin-polarised, 4 steps): 13 s on 4 vCPUs (Intel Xeon).", "r²SCAN relaxation, 3 runs (spin-polarised): from 7 s (4 atoms, 16×16×16 k-mesh, 4 steps) to 24 s (16 atoms, 196 k-points, 5 steps) on 16 vCPUs, summing to 38 s.", "r²SCAN single point with band energies, 3 runs (4 atoms, 16×16×16 k-mesh, spin-polarised): from 19 s (bands at 19 k-points) to 29 s (bands at 145 k-points) on 4 vCPUs (Intel Xeon), summing to 72 s.", "Together these used 60 vCPU-minutes."]}}